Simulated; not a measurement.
{"material": "amorphous As₅₁Sb₉S₄₀", "family": "chalcogenide glasses", "design": {"Ge": 0, "As": 51, "Sb": 9, "Si": 0, "Ga": 0, "chalcogens": {"S": 100}}, "nominal_atomic_percent": {"As": 51, "Sb": 9, "S": 40.0}, "method": "One small cell of this glass, which a learned potential quenched from the melt. r²SCAN-D3 in the DFT code relaxed the atoms without spin, in a cell whose volume the potential had set, and HSE06 was run on the result. A gap lies between a cell's highest filled and lowest empty levels at Γ. The gap without tail states leaves about four orbitals per hundred atoms out of each band. The formation energy is from the elements' crystals, with no correction. The quench is many orders of magnitude faster than any real melt's, and the glass has no hydrogen or pores, so a deposited film may be denser or lighter. This composition may crystallise or unmix when it is really melted. In tests r²SCAN-D3 lowered the potential's resting cells by 20 to 75 meV/atom, so the potential's structures are approximate. No glass with Sb and without Ge was compared with measurements. In such selenides this potential has given Sb four Se at 2.72 Å, where measured Ge–Ga–Sb–Se glasses have three at 2.58 Å, so this network may be its artefact.", "check_against_measurements": "None of these values has been checked against measurements.", "atoms_in_the_cell": {"As": 40, "S": 32, "Sb": 8}, "shows_crystalline_order": false, "formation_energy_ev_per_atom": -0.034, "r2scan_gap_ev": 1.149, "r2scan_gap_without_tail_states_ev": 1.709, "hse06_gap_ev": 1.539, "hse06_gap_without_tail_states_ev": 2.162, "relaxation": {"converged": true, "steps": 20, "energy_change_ev": -1.412, "largest_force_left_ev_per_angstrom": 0.031}, "structure_from_the_learned_potential": {"cubic_cell_side_angstrom": 13.074, "positions_angstrom": {"As": [[7.774, 8.965, 5.492], [12.785, 2.487, 11.656], [11.797, 5.79, 3.65], [6.062, 10.518, 0.122], [10.889, 4.871, 7.834], [4.782, 11.138, 7.886], [7.832, 7.052, 7.084], [5.343, 0.149, 3.077], [0.359, 8.193, 8.122], [3.303, 12.995, 7.07], [9.24, 4.429, 6.01], [7.15, 8.8, 8.72], [2.873, 9.078, 0.938], [3.795, 5.147, 12.68], [11.007, 7.427, 7.846], [9.404, 9.948, 2.179], [2.458, 1.917, 4.338], [3.368, 9.447, 6.655], [0.322, 10.73, 8.367], [3.448, 3.314, 2.47], [1.67, 11.236, 6.347], [6.914, 10.099, 2.487], [12.865, 0.135, 10.642], [7.082, 3.5, 12.667], [2.31, 4.628, 10.665], [8.149, 1.399, 4.643], [11.048, 3.578, 4.542], [0.69, 10.13, 1.542], [0.292, 5.939, 11.216], [10.766, 12.695, 11.924], [12.2, 8.422, 0.581], [11.393, 1.472, 0.374], [10.03, 8.832, 4.388], [9.431, 12.345, 4.932], [12.591, 3.626, 6.499], [12.045, 4.789, 1.319], [0.687, 6.467, 0.538], [1.106, 8.156, 10.545], [10.461, 7.411, 10.266], [2.823, 8.293, 3.392]], "S": [[6.175, 0.385, 5.187], [4.954, 3.383, 11.828], [11.976, 1.681, 7.453], [1.583, 2.481, 12.91], [6.339, 7.944, 2.445], [5.532, 2.349, 2.494], [4.178, 9.725, 4.558], [3.964, 10.847, 9.95], [3.095, 13.0, 3.507], [0.782, 9.251, 3.629], [12.409, 9.242, 11.527], [0.417, 1.972, 3.427], [8.24, 10.231, 7.312], [7.701, 4.88, 10.948], [9.451, 0.836, 10.566], [4.859, 7.028, 12.012], [11.449, 11.329, 7.475], [5.641, 6.441, 6.627], [3.07, 5.976, 9.034], [3.988, 11.052, 0.947], [2.386, 0.814, 8.89], [8.409, 2.417, 6.666], [4.367, 3.263, 6.894], [10.199, 5.599, 0.333], [1.212, 12.167, 11.974], [6.015, 0.929, 9.55], [9.824, 12.114, 2.712], [9.734, 6.74, 3.538], [6.828, 12.6, 12.866], [8.605, 8.653, 10.501], [3.866, 5.08, 3.797], [6.772, 4.942, 1.313]], "Sb": [[7.537, 12.341, 10.471], [3.939, 0.147, 10.73], [5.743, 4.19, 5.108], [0.743, 0.555, 1.194], [10.14, 4.757, 11.066], [5.201, 4.806, 8.603], [12.036, 13.019, 5.715], [7.065, 7.1, 0.176]]}}, "structure_relaxed_by_dft": {"cubic_cell_side_angstrom": 13.074, "positions_angstrom": {"As": [[7.756, 9.096, 5.503], [12.741, 2.384, 11.653], [11.63, 5.832, 3.613], [6.107, 10.325, 0.146], [11.281, 4.693, 7.865], [4.836, 11.544, 7.887], [7.715, 7.114, 6.996], [5.257, 0.106, 3.276], [0.314, 8.209, 8.142], [3.123, 0.217, 7.286], [9.418, 4.383, 6.204], [7.052, 8.797, 8.671], [2.985, 9.033, 1.229], [3.712, 5.139, 12.395], [11.064, 7.233, 7.856], [9.325, 9.873, 2.197], [2.398, 2.029, 4.368], [3.363, 9.748, 6.812], [0.111, 10.758, 8.458], [3.463, 3.258, 2.485], [1.568, 11.443, 6.593], [6.829, 9.918, 2.475], [12.89, 0.065, 10.527], [6.871, 3.345, 12.228], [2.092, 4.73, 10.492], [8.297, 1.555, 4.682], [10.982, 3.571, 4.442], [0.811, 10.119, 1.775], [0.185, 6.135, 11.221], [10.908, 12.528, 11.972], [12.336, 8.547, 0.61], [11.565, 1.232, 0.469], [9.999, 8.798, 4.35], [9.255, 12.359, 4.948], [12.824, 3.611, 6.095], [11.977, 4.886, 1.265], [0.682, 6.507, 0.528], [1.075, 8.314, 10.535], [10.432, 7.224, 10.256], [2.963, 8.318, 3.698]], "S": [[6.048, 1.165, 5.192], [4.808, 3.503, 11.181], [12.373, 1.646, 7.137], [1.592, 2.509, 12.798], [6.139, 7.767, 2.384], [5.056, 1.814, 1.804], [4.18, 9.949, 4.695], [4.018, 10.937, 9.9], [3.131, 12.976, 3.881], [0.762, 9.031, 3.773], [12.44, 9.4, 11.6], [0.396, 1.965, 3.409], [8.247, 10.264, 7.389], [7.743, 4.911, 10.845], [9.425, 0.866, 10.932], [4.788, 7.02, 11.778], [11.308, 11.366, 7.354], [5.571, 6.53, 6.416], [2.818, 6.076, 8.811], [4.066, 10.996, 0.983], [2.578, 1.145, 9.237], [8.767, 2.239, 6.775], [4.796, 3.286, 7.43], [10.157, 5.735, 0.282], [1.293, 12.212, 11.902], [6.117, 0.828, 9.647], [9.657, 12.058, 2.728], [9.553, 6.729, 3.499], [6.953, 12.373, 12.968], [8.442, 8.328, 10.387], [4.244, 4.855, 3.878], [6.517, 4.642, 0.976]], "Sb": [[7.66, 12.286, 10.561], [3.979, 0.097, 10.965], [5.963, 4.082, 5.432], [1.009, 0.468, 1.065], [10.169, 4.62, 11.095], [5.157, 5.313, 8.744], [11.981, 12.872, 5.491], [6.877, 6.907, 0.103]]}}, "run_times": ["a learned potential's quench at 0.5 K/ps in LAMMPS, 4 melts to a run, 4 runs (400 atoms): 4,849 to 6,489 s each on 4 vCPUs (AMD EPYC, Intel Xeon).", "a learned potential's quench of 6 small cells in LAMMPS (80 atoms): 263 s on 4 vCPUs (AMD EPYC).", "r²SCAN-D3 relaxation, 6 runs (80 atoms): 109 to 241 s each on 16 vCPUs (AMD EPYC, Intel Xeon).", "r²SCAN-D3 single point, 6 runs (80 atoms): 8 to 30 s each on 16 vCPUs (AMD EPYC, Intel Xeon).", "HSE06 single point, 6 runs (80 atoms): 31 to 99 s each on 16 vCPUs (Intel Xeon)."]}